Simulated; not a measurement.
{"formula": "Ba4Pa3VO12", "space_group": "Im-3m", "property": "Bader charges", "method": {"name": "r²SCAN, with Bader's analysis of the density", "program": "our DFT code", "known_error": "In our tests on over 100 crystals, our DFT code's and VASP's mean charges of an element differed by 0.01 e in the median, and by about 0.3 e at most, in perchlorates, where our DFT code's match a calculation with all the electrons."}, "notes": ["A Bader charge is not an oxidation state: in a salt it's usually smaller, and in an alloy it also counts how the atoms share the space.", "Our own script averages the atoms' charges, and gives any maximum of the density on a bond between two like atoms of a non-metal or metalloid to those atoms.", "Electrons between the atoms, as in an electride, count as an atom's unless the density has a maximum there.", "The values leave out spin–orbit coupling.", "The remaining notes are on the crystal's structure and ground state.", "Few compounds of Pa have been made, so a missing competing phase is likelier than usual.", "Without a U, r²SCAN can turn an insulating oxide or halide with moments into a metal.", "r²SCAN can give a metal moments that are too large, or that the real one lacks, and can choose the wrong order."], "caution": "The crystal's structure or ground state is in some doubt; see the notes after the results.", "values": {"mean_charges_e": {"Ba": 1.58, "Pa": 2.76, "V": 1.59, "O": -1.35}, "mean_basin_volumes_Å3": {"Ba": 24.7, "Pa": 15.4, "V": 10.6, "O": 14.9}}, "structure": {"cell": {"a": 8.74}, "sites": [["Ba", "8c", 0.25, 0.25, 0.25], ["Pa", "6b", 0, 0.5, 0.5], ["V", "2a", 0, 0, 0], ["O", "12d", 0.25, 0, 0.5], ["O", "12e", 0.2525, 0, 0]], "relaxed_in": "r²SCAN", "starting_structure": "a calculated one from the Alexandria database"}, "ground_state": {"method": "r²SCAN", "program": "our DFT code", "energy_above_hull_meV_per_atom": 77, "magnetic_order": "ferromagnetic"}, "notes_on_the_results": {"notes": ["The remaining notes are on the crystal's structure and ground state.", "The V ions lie on a symmetry axis and, by a rough count from the net moment, may have their d level partly filled. Uniform strains that split it led to no clearly lower state, but no run started from a Jahn–Teller distortion that alternates from ion to ion. So r²SCAN could have missed a gap that needs such a distortion, or an order of the orbitals or charges.", "The ground state's Fermi level lies about 0.1 eV above a gap of about 0.5 eV, with 1 electron between them for every 20 atoms, and about 0.2 eV below a gap of about 0.4 eV, with 2 holes between them for every 20 atoms. r²SCAN puts the filled 5f levels of protactinium too high and the empty ones too low, which can close a gap, and then makes its magnetic order unreliable."]}, "run_times": {"this_property": ["Our DFT code, r²SCAN single point with Bader charges (20 atoms, 256 k-points, spin-polarised): 21 s on 16 vCPUs (AMD EPYC)."]}}